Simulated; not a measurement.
{"material": "YRh on GaN(0001)", "family": "contacts to nitride semiconductors", "design": {"semiconductor": "GaN", "face": "(0001)", "contact": "YRh"}, "name": "YRh on GaN(0001)", "semiconductor": "GaN", "semiconductor_face": "(0001)", "contact": "YRh", "contact_structure": "relaxed from COD 2310893", "contact_space_group": "Pm-3m", "spin": "none, so any magnetic order is left out", "terminating_element": null, "segregated_element": null, "method": "Periodic cells of alternating semiconductor and contact, each with two interfaces and its own orientation of the contact, which takes the strain. The learned potential PET-MAD chose each cell's endings and arrangement. Our DFT code then relaxed all but the semiconductor's middle in r²SCAN (PAW, 480 eV). A barrier joins r²SCAN's Fermi level to the bulk's HSE06 band edges through the electrostatic potential in that middle, with spin–orbit coupling in the valence edge. It is the named face's, and the interface energy is the mean of that face's and the opposite one's. The interface energy is against the bulk semiconductor and the strained contact, whose strain energy is the learned potential's, at the chemical potentials given, which are in the middle of any range that is left free, and against the pure element for any added atoms. That with no reservoir has each cell at the potentials that favour it least, of those that the two crystals allow. A relaxation has settled once its forces are under 0.12 eV/Å and the next step promises under 0.03 eV, or once they are under 0.35 eV/Å and two steps have gained under 0.03 eV.", "check_against_measurements": {"summary": "This method failed its comparison with measurements on such contacts. Against published electron barriers of 13 contacts on GaN and AlN, it was 1.16 eV off (root mean square), though studies of n-type and p-type layers differ by more than that among themselves. Within one study, the difference between two contacts was 1.00 eV off, which is worse than the 0.42 eV of predicting none. AlGaN₂, BN, most compounds and interface energies are unchecked. That comparison came before the search was made to favour stoichiometric faces, and a rerun of most of its cases was still worse than predicting none. The calculated gaps of GaN and AlN are 3.15 and 5.61 eV, against a measured 3.43 (Liu et al., MRS Proceedings) and 6.02 (Physical Review B 82, 075208, 2010). So these values are this method's, and aren't known to be a real contact's.", "properties": {}}, "notes": ["on this polar face the barrier is rough, as the potential's slope in the semiconductor's middle is followed in a straight line to the face", "every interface is clean and at 0 K; the search lets the outer 3 to 4 Å of each crystal mix, which for a reactive metal can take up most or all of the contact, as that may be only 11 Å thick", "the search is short and can miss the lowest arrangement, and the barriers have no image lowering or band bending", "the k-mesh is shifted to leave out the zone's centre, so states at a band's very edge aren't sampled; a negative barrier means that the Fermi level lies in the band, and its size is rough", "VASP supplied the band edges' small steps from the k-mesh to the true extrema, and the spin–orbit shift", "in choosing the cells, any more or less N than a stoichiometric face has was priced at whichever end of the semiconductor's range of chemical potentials favours it least", "the search could add or remove outer atoms, so the element that meets the contact needn't be the one that usually ends this face"], "caution": "Some of these results are doubtful; see the notes after them.", "electron_barrier_eV": 1.33, "hole_barrier_eV": 1.82, "hse06_band_gap_eV": 3.15, "interface_energy_J_per_m2": 1.03, "interface_energy_with_no_reservoir_J_per_m2": 1.83, "values_are": "means over the cells", "cells_without_a_result": 0, "barrier_standard_error_eV": 0.27, "barrier_standard_error_is": "from the 0.27 eV by which such a contact's cells usually scatter", "chemical_potentials_against_the_elements_eV": {"Ga": -0.65, "N": -0.65, "Y": -0.89, "Rh": -0.89}, "cells": [{"contact_face": "(111)", "contact_strains_percent": [0.8, 0.8], "area_angstrom2": 61.6, "formula": "Ga56N60Rh17Y21", "electron_barrier_eV": 1.33, "hole_barrier_eV": 1.82, "interface_energy_J_per_m2": 1.03, "rough_electron_barrier_at_the_opposite_face_eV": 0.88, "depth_of_the_deepest_atom_whose_bonding_differs_from_the_bulks_angstrom": 5.2, "k_mesh": [4, 4, 1], "largest_force_eV_per_angstrom": 0.097, "relaxation_settled": true, "thickest_mixed_layer_angstrom": 2.4, "contact_atoms": 38, "contact_atoms_over_3.6_angstrom_from_the_semiconductors": 23, "structure_from_the_learned_potential": {"lattice_angstrom": [[-1.594, 8.284, 0.0], [-6.377, -5.523, 0.0], [-0.82, -3.626, 34.869]], "species": ["Rh", "Rh", "Rh", "Rh", "Y", "Y", "Rh", "Y", "Y", "Y", "N", "N", "N", "N", "N", "N", "N", "Ga", "Ga", "Ga", "Ga", "Ga", "Ga", "Ga", "N", "N", "N", "N", "N", "N", "N", "Ga", "Ga", "Ga", "Ga", "Ga", "Ga", "Ga", "N", "N", "N", "N", "N", "N", "N", "Ga", "Ga", "Ga", "Ga", "Ga", "Ga", "Ga", "N", "N", "N", "N", "N", "N", "N", "Ga", "Ga", "Ga", "Ga", "Ga", "Ga", "Ga", "N", "N", "N", "N", "N", "N", "N", "Ga", "Ga", "Ga", "Ga", "Ga", "Ga", "Ga", "N", "N", "N", "N", "N", "N", "N", "Ga", "Ga", "Ga", "Ga", "Ga", "Ga", "Ga", "N", "N", "N", "N", "N", "N", "N", "Ga", "Ga", "Ga", "Ga", "Ga", "Ga", "Ga", "Ga", "Ga", "Ga", "N", "Ga", "N", "N", "N", "N", "N", "N", "Ga", "Ga", "Ga", "Y", "N", "N", "Y", "Y", "Y", "N", "N", "Rh", "Rh", "Rh", "Y", "Y", "Y", "Rh", "Rh", "Rh", "Y", "Y", "Y", "Rh", "Rh", "Rh", "Y", "Y", "Y", "Rh", "Rh", "Rh", "Y", "Y", "Y"], "cartesian_positions_angstrom": [[-5.949, -3.08, -14.955], [-3.007, 6.314, -14.94], [-4.271, 1.804, -14.904], [-6.447, -0.196, -14.333], [-1.812, 0.704, -13.875], [-4.886, 4.408, -13.601], [-5.807, -4.923, -12.821], [-1.822, 6.256, -12.437], [-6.328, -2.151, -12.353], [-4.846, 1.036, -12.314], [-3.239, 0.068, -10.841], [-1.594, 8.21, -10.756], [-6.391, -0.006, -10.77], [-4.779, 2.743, -10.766], [-3.186, 5.513, -10.741], [-4.79, -2.754, -10.734], [-1.516, 2.778, -10.725], [-4.785, 4.594, -10.124], [-1.691, -0.89, -10.097], [-3.113, 1.901, -10.071], [-4.737, -0.938, -10.01], [-6.36, -3.769, -10.006], [-6.386, 1.876, -9.981], [-1.623, 4.575, -9.973], [-4.781, 4.6, -8.145], [-1.609, -0.908, -8.143], [-3.175, 1.852, -8.122], [-4.776, -0.916, -8.094], [-6.374, 1.84, -8.074], [-6.369, -3.702, -8.08], [-1.59, 4.606, -8.066], [-3.207, 5.533, -7.472], [-4.766, 2.776, -7.464], [-4.767, -2.774, -7.461], [-3.182, 0.019, -7.455], [-1.586, 2.755, -7.441], [-1.609, 8.27, -7.439], [-6.368, -0.001, -7.435], [-4.779, -2.762, -5.516], [-6.373, -0.0, -5.502], [-3.187, 0.004, -5.516], [-4.778, 2.764, -5.518], [-0.003, -0.006, -5.505], [-1.591, 2.76, -5.505], [-3.192, 5.527, -5.524], [-6.372, -3.682, -4.864], [-1.597, 4.606, -4.866], [-4.778, -0.922, -4.864], [-6.372, 1.843, -4.864], [-1.597, -0.922, -4.861], [-3.187, 1.843, -4.862], [-4.78, 4.603, -4.865], [-6.377, -3.682, -2.917], [-1.594, 4.602, -2.917], [-4.783, -0.92, -2.917], [-6.377, 1.841, -2.917], [-1.594, -0.92, -2.917], [-3.188, 1.841, -2.917], [-4.783, 4.602, -2.917], [-4.783, -2.761, -2.277], [-6.377, 0.0, -2.277], [-3.188, 0.0, -2.277], [-4.783, 2.761, -2.277], [0.0, 0.0, -2.277], [-1.594, 2.761, -2.277], [-3.188, 5.522, -2.277], [-4.783, -2.761, -0.32], [-6.377, 0.0, -0.32], [-3.188, 0.0, -0.32], [-4.783, 2.761, -0.32], [0.0, 0.0, -0.32], [-1.594, 2.761, -0.32], [-3.188, 5.522, -0.32], [-6.377, -3.682, 0.32], [-1.594, 4.602, 0.32], [-4.783, -0.92, 0.32], [-6.377, 1.841, 0.32], [-1.594, -0.92, 0.32], [-3.188, 1.841, 0.32], [-4.783, 4.602, 0.32], [-6.377, -3.682, 2.277], [-1.594, 4.602, 2.277], [-4.783, -0.92, 2.277], [-6.377, 1.841, 2.277], [-1.594, -0.92, 2.277], [-3.188, 1.841, 2.277], [-4.783, 4.602, 2.277], [-4.783, -2.761, 2.917], [-6.377, 0.0, 2.917], [-3.188, 0.0, 2.917], [-4.783, 2.761, 2.917], [0.0, 0.0, 2.917], [-1.594, 2.761, 2.917], [-3.188, 5.522, 2.917], [-4.807, -2.824, 4.852], [-6.414, -0.0, 4.908], [-3.194, -0.023, 4.794], [-4.803, 2.794, 4.842], [0.041, 0.018, 4.892], [-1.571, 2.795, 4.942], [-3.171, 5.515, 4.955], [-6.391, -3.684, 5.611], [-1.583, 4.614, 5.679], [-4.794, -0.93, 5.446], [-6.354, 1.835, 5.576], [-1.593, -0.891, 5.494], [-3.179, 1.825, 5.408], [-4.798, 4.607, 5.562], [-1.244, 0.076, 7.686], [-4.096, 1.831, 7.519], [-4.633, -1.909, 7.572], [-4.929, 4.869, 7.562], [-3.337, 5.561, 8.286], [-6.025, 1.764, 7.513], [-1.639, 4.705, 7.952], [-6.564, -3.785, 7.804], [-5.063, -0.963, 9.121], [-3.153, 1.871, 9.12], [-1.828, -1.002, 9.196], [-1.413, 2.888, 8.948], [-6.506, 0.331, 8.767], [-3.449, -0.014, 9.683], [-6.269, 3.506, 9.061], [-6.567, 1.535, 10.358], [-1.175, 3.104, 10.952], [-2.25, 7.142, 11.153], [-5.188, -1.954, 11.169], [-3.626, 2.548, 11.2], [-4.038, 0.21, 11.479], [-5.312, 4.389, 11.057], [-0.892, 1.449, 12.292], [-5.908, 0.704, 12.31], [-4.059, 5.358, 12.444], [-1.478, 4.348, 13.031], [-6.302, 3.485, 12.981], [-3.072, -0.182, 13.371], [-2.005, 7.123, 14.141], [-3.659, 2.612, 14.278], [-5.246, -1.943, 14.255], [-4.16, 5.3, 15.185], [-5.797, 0.785, 15.186], [-0.915, 1.686, 15.12], [-1.492, 4.402, 16.152], [-3.048, -0.138, 16.275], [-6.329, 3.538, 16.144], [-5.172, -1.921, 17.133], [-2.015, 7.098, 17.112], [-3.68, 2.628, 17.119], [-4.165, 5.374, 18.169], [-5.747, 0.773, 18.269], [-0.959, 1.672, 17.857], [-1.45, 4.296, 19.261], [-2.951, 0.009, 19.198], [-6.454, 3.563, 19.144]]}, "structure_relaxed_in_r2scan": {"lattice_angstrom": [[-1.594, 8.284, 0.0], [-6.377, -5.523, 0.0], [-0.857, -3.566, 34.917]], "species": ["Rh", "Rh", "Rh", "Rh", "Y", "Y", "Rh", "Y", "Y", "Y", "N", "N", "N", "N", "N", "N", "N", "Ga", "Ga", "Ga", "Ga", "Ga", "Ga", "Ga", "N", "N", "N", "N", "N", "N", "N", "Ga", "Ga", "Ga", "Ga", "Ga", "Ga", "Ga", "N", "N", "N", "N", "N", "N", "N", "Ga", "Ga", "Ga", "Ga", "Ga", "Ga", "Ga", "N", "N", "N", "N", "N", "N", "N", "Ga", "Ga", "Ga", "Ga", "Ga", "Ga", "Ga", "N", "N", "N", "N", "N", "N", "N", "Ga", "Ga", "Ga", "Ga", "Ga", "Ga", "Ga", "N", "N", "N", "N", "N", "N", "N", "Ga", "Ga", "Ga", "Ga", "Ga", "Ga", "Ga", "N", "N", "N", "N", "N", "N", "N", "Ga", "Ga", "Ga", "Ga", "Ga", "Ga", "Ga", "Ga", "Ga", "Ga", "N", "Ga", "N", "N", "N", "N", "N", "N", "Ga", "Ga", "Ga", "Y", "N", "N", "Y", "Y", "Y", "N", "N", "Rh", "Rh", "Rh", "Y", "Y", "Y", "Rh", "Rh", "Rh", "Y", "Y", "Y", "Rh", "Rh", "Rh", "Y", "Y", "Y", "Rh", "Rh", "Rh", "Y", "Y", "Y"], "cartesian_positions_angstrom": [[-5.958, -3.124, -15.016], [-3.028, 6.216, -14.99], [-4.269, 1.737, -14.958], [-6.437, -0.236, -14.356], [-1.783, 0.66, -14.068], [-4.913, 4.36, -13.689], [-5.866, -4.881, -12.778], [-1.832, 6.276, -12.477], [-6.372, -2.179, -12.384], [-4.818, 1.002, -12.341], [-3.248, 0.066, -10.791], [-1.594, 8.214, -10.742], [-6.389, -0.006, -10.76], [-4.78, 2.735, -10.767], [-3.181, 5.524, -10.74], [-4.806, -2.756, -10.725], [-1.523, 2.787, -10.688], [-4.789, 4.596, -10.157], [-1.691, -0.89, -10.102], [-3.121, 1.902, -10.073], [-4.749, -0.944, -10.015], [-6.368, -3.765, -10.01], [-6.382, 1.868, -9.998], [-1.625, 4.587, -9.982], [-4.783, 4.601, -8.147], [-1.609, -0.908, -8.13], [-3.179, 1.854, -8.105], [-4.782, -0.917, -8.08], [-6.375, 1.84, -8.071], [-6.372, -3.699, -8.07], [-1.592, 4.612, -8.056], [-3.211, 5.532, -7.48], [-4.77, 2.779, -7.472], [-4.768, -2.774, -7.469], [-3.187, 0.018, -7.462], [-1.588, 2.759, -7.448], [-1.608, 8.27, -7.447], [-6.371, 0.001, -7.44], [-4.78, -2.763, -5.512], [-6.374, 0.001, -5.496], [-3.188, 0.004, -5.509], [-4.78, 2.766, -5.514], [-0.004, -0.005, -5.501], [-1.592, 2.762, -5.5], [-3.194, 5.527, -5.518], [-6.374, -3.682, -4.869], [-1.599, 4.606, -4.871], [-4.78, -0.923, -4.869], [-6.373, 1.844, -4.868], [-1.598, -0.921, -4.866], [-3.189, 1.844, -4.868], [-4.781, 4.604, -4.869], [-6.377, -3.682, -2.917], [-1.594, 4.602, -2.917], [-4.783, -0.92, -2.917], [-6.377, 1.841, -2.917], [-1.594, -0.92, -2.917], [-3.188, 1.841, -2.917], [-4.783, 4.602, -2.917], [-4.783, -2.761, -2.277], [-6.377, 0.0, -2.277], [-3.188, 0.0, -2.277], [-4.783, 2.761, -2.277], [0.0, 0.0, -2.277], [-1.594, 2.761, -2.277], [-3.188, 5.522, -2.277], [-4.783, -2.761, -0.32], [-6.377, 0.0, -0.32], [-3.188, 0.0, -0.32], [-4.783, 2.761, -0.32], [0.0, 0.0, -0.32], [-1.594, 2.761, -0.32], [-3.188, 5.522, -0.32], [-6.377, -3.682, 0.32], [-1.594, 4.602, 0.32], [-4.783, -0.92, 0.32], [-6.377, 1.841, 0.32], [-1.594, -0.92, 0.32], [-3.188, 1.841, 0.32], [-4.783, 4.602, 0.32], [-6.377, -3.682, 2.277], [-1.594, 4.602, 2.277], [-4.783, -0.92, 2.277], [-6.377, 1.841, 2.277], [-1.594, -0.92, 2.277], [-3.188, 1.841, 2.277], [-4.783, 4.602, 2.277], [-4.783, -2.761, 2.917], [-6.377, 0.0, 2.917], [-3.188, 0.0, 2.917], [-4.783, 2.761, 2.917], [0.0, 0.0, 2.917], [-1.594, 2.761, 2.917], [-3.188, 5.522, 2.917], [-4.806, -2.814, 4.844], [-6.4, -0.005, 4.9], [-3.184, -0.015, 4.789], [-4.798, 2.8, 4.829], [0.048, 0.019, 4.877], [-1.565, 2.792, 4.93], [-3.168, 5.521, 4.943], [-6.387, -3.686, 5.624], [-1.579, 4.613, 5.68], [-4.777, -0.926, 5.46], [-6.347, 1.835, 5.568], [-1.584, -0.883, 5.498], [-3.176, 1.835, 5.415], [-4.797, 4.611, 5.551], [-1.271, 0.073, 7.698], [-4.105, 1.818, 7.525], [-4.564, -1.878, 7.594], [-4.931, 4.861, 7.548], [-3.331, 5.536, 8.275], [-6.022, 1.759, 7.496], [-1.636, 4.693, 7.919], [-6.576, -3.82, 7.786], [-5.081, -0.988, 9.134], [-3.147, 1.857, 9.11], [-1.847, -1.027, 9.179], [-1.41, 2.874, 8.939], [-6.506, 0.317, 8.754], [-3.46, -0.03, 9.677], [-6.287, 3.498, 9.041], [-6.592, 1.528, 10.322], [-1.166, 3.102, 10.934], [-2.271, 7.146, 11.137], [-5.175, -1.993, 11.176], [-3.656, 2.529, 11.185], [-4.021, 0.2, 11.465], [-5.32, 4.349, 11.044], [-0.899, 1.416, 12.249], [-5.958, 0.677, 12.233], [-4.048, 5.371, 12.405], [-1.486, 4.329, 12.974], [-6.312, 3.452, 12.952], [-3.113, -0.158, 13.383], [-2.043, 7.12, 14.128], [-3.658, 2.599, 14.27], [-5.256, -1.945, 14.249], [-4.17, 5.28, 15.123], [-5.84, 0.788, 15.153], [-0.915, 1.691, 15.086], [-1.514, 4.411, 16.13], [-3.085, -0.141, 16.263], [-6.334, 3.526, 16.125], [-5.188, -1.91, 17.118], [-2.066, 7.092, 17.089], [-3.706, 2.636, 17.111], [-4.193, 5.382, 18.091], [-5.787, 0.786, 18.212], [-0.993, 1.697, 17.828], [-1.464, 4.269, 19.279], [-2.982, 0.044, 19.191], [-6.525, 3.572, 19.126]]}}], "notes_on_the_results": {"notes": ["in cell 1 one or more of the contact's atoms have at least four N neighbours, as in their nitride, which the mixed layer's thickness can miss; the barrier is that of this reacted interface", "in its cell the two crystals have mixed, so the interface isn't abrupt: the barrier there is that of the mixed layer found, and not of the contact's own crystal and face, and the interface energy includes the heat of that reaction, as far as this thin cell and short search let it go", "the search could add or remove atoms at the chemical potentials given, as if from a reservoir, and the interface energy includes what that gained; had the two crystals been their only source, with pure elements left over, the same cells would give 1.83 J/m², or less if those elements reacted in turn"]}, "run_times": ["structure search with the learned potential PET-MAD (154 atoms): 466 s on 16 vCPUs (Intel Xeon).", "r²SCAN relaxation in our DFT code (154 atoms): 269 s on 16 vCPUs (AMD EPYC).", "r²SCAN single point in our DFT code (154 atoms): 1,036 s on 16 vCPUs (AMD EPYC)."]}